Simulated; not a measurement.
{"material": "R3m KNO₃(11-20) on Fm-3m Na₂Se(111)", "family": "junctions of semiconductors and insulators", "design": {"substrate": "Na2Se", "film": "KNO3", "fit": 1}, "method": "One abrupt interface between two stoichiometric slabs in vacuum, at 0 K, with the film strained to the substrate. Indices are on the axes of each space group's standard setting. Each crystal was relaxed beforehand in r²SCAN+rVV10 in VASP. The learned potential PET-MAD ranked its faces and endings, and with D3 chose the arrangement, and but for magnetic metals and some other magnets set the film's thinning and inner displacements and each slab's far face, which DFT holds as they are. r²SCAN+rVV10 in our DFT code (PAW, 480 eV, dipole correction) relaxed up to 6 Å on each side of the interface, and the same atoms of each slab alone, for up to three pairs of endings. The values are those of the pair with the highest work of separation less the cost of its two cuts, which is the potential's less what the bare slabs gain in DFT. Band edges are those of the unstrained bulk crystals in HSE06, plus any spin–orbit shift from r²SCAN in VASP, lined up by the atoms' potentials in each slab's middle, and followed to the interface along any field there.", "check_against_measurements": {"summary": "The valence offsets were compared with published measurements on 103 pairs, whatever face was measured, and the conduction offsets on 40, many of them derived from measured gaps. They were 0.91 and 0.93 eV off (root mean square). Half of the valence offsets were within 0.38 eV, but 19 missed by over 1 eV, and the worst by 3.9 eV. Sorted afterwards, those with a face that is said to be made neutral by a partly filled plane, or with a warning of a field, did no better than predicting no change, and those with a gap of over 6 eV were about 1.2 eV off. The work and the dipole are unchecked. About a fifth of the library was added after this comparison: most of its magnets, ordered alloys and semimetals, every crystal of over 24 atoms, and those with Pr, Nd or a noble gas.", "properties": {"valence offset": {"bar": "missed, with a mean error in a change of 0.92 eV, against a bar of 0.35 and 1.76 for predicting no change", "least_change_taken_as_resolved": "0.95 eV"}, "conduction offset": {"bar": "missed, with a mean error in a change of 0.70 eV, against a bar of 0.35 and 1.42 for predicting no change", "least_change_taken_as_resolved": "0.95 eV"}}}, "known_limit": "Our DFT code often warns that a k-mesh, which is shifted off Γ, lacks the crystal's symmetry. For 107 bulk crystals with that warning, the HSE06 gaps were within 0.1 eV of VASP's. Its effect on the slabs is untested.", "warnings": ["Nothing tests how far the two crystals would react in time, or whether this interface could be grown. Other faces, endings or oxygen contents can give very different values."], "caution": "Some of these results are doubtful; see the notes after them.", "substrate": {"formula": "Na2Se", "space_group": "Fm-3m", "lattice_lengths_A": [6.736, 6.736, 6.736], "face": "(111)", "cells_in_the_ending": 1, "outer_planes_before_relaxing": "Na, Se at 1.0 Å, Na at 1.9 Å", "on_the_relaxed_bare_face": "each element's outermost atom lies at a depth of 0.0 Å for Na and 0.9 Å for Se", "hse06_gap_eV": 2.95, "r2scan_rvv10_gap_without_spin_orbit_coupling_eV": 2.66, "spin_orbit_coupling_included": true, "bare_ionisation_energy_eV": 4.51, "bare_electron_affinity_eV": 1.57}, "film": {"formula": "KNO3", "space_group": "R3m", "lattice_lengths_A": [5.436, 5.436, 8.236], "face": "(11-20)", "cells_in_the_ending": 1, "outer_planes_before_relaxing": "O, KNO at 1.1 Å, O at 2.2 Å, O at 2.7 Å", "on_the_relaxed_bare_face": "each element's outermost atom lies at a depth of 0.0 Å for O, 0.8 Å for K and 0.9 Å for N", "note": "The lattice lengths are the unstrained crystal's, and the bare levels the strained film's.", "hse06_gap_eV": 5.05, "r2scan_rvv10_gap_without_spin_orbit_coupling_eV": 3.55, "spin_orbit_coupling_included": false, "bare_ionisation_energy_eV": 7.65, "bare_electron_affinity_eV": 2.59}, "fit": "3 cells of KNO₃(11-20) on 4 of Na₂Se(111), with [0001] along [1-21], in 78.6 Å² and 165 atoms; the film is strained by +1.2% and +0.2% in the plane and −0.1% along its normal", "values": {"valence_offset_eV": -3.12, "conduction_offset_eV": -1.02, "work_of_separation_J_per_m2": 0.28, "shortest_distance_across_A": 2.31, "interface_dipole_eV": 0.01, "alignment": "staggered (type II), with the lower conduction edge in KNO₃ and the higher valence edge in Na₂Se"}, "standard_errors": {}, "definitions": {"valence_offset_eV": "The film's valence edge less the substrate's.", "conduction_offset_eV": "The film's conduction edge less the substrate's.", "work_of_separation_J_per_m2": "The energy to part the interface into two relaxed slabs, with the film still strained.", "shortest_distance_across_A": "The shortest distance between an atom of the substrate and one of the film.", "interface_dipole_eV": "How far joining raises the film's levels against the substrate's, from where a common vacuum level puts them."}, "search": ["the learned potential PET-MAD, with D3's dispersion, relaxed 32 placings, and has a work of separation of 0.40 J/m² for this one", "Na₂Se ends, before relaxing and in one cell of its face, in Na, Se at 1.0 Å, Na at 1.9 Å", "KNO₃ ends, before relaxing and in one cell of its face, in O, KNO at 1.1 Å, O at 2.2 Å, O at 2.7 Å"], "other_endings": [], "bonding": "shortest distance across 2.31 Å (O–Na, the film's atom first); contacts within 1.17 times their covalent radii and 0.7 Å of both atoms' shortest: O–Na 5.1 per nm² at 2.31–2.65 Å, K–Na 1.3 per nm² at 3.51 Å, K–Se 2.5 per nm² at 3.52–3.63 Å", "structure": {"cell_A": [[0.0, 8.249, 0.0], [-9.526, 0.0, 0.0], [0.0, 0.0, 51.2]], "symbols": "Na Se Na Na Se Na Na Se Na Na Se Na Na Se Na Na Se Na Na Se Na Na Se Na Na Se Na Na Se Na Na Se Na Na Se Na Na Se Na Na Se Na Na Se Na Na Se Na Na Se Na Na Se Na Na Se Na Na Se Na O K N O O O K N O O O K N O O O K N O O O K N O O O K N O O O K N O O O K N O O O K N O O O K N O O O K N O O O K N O O O K N O O O K N O O O K N O O O K N O O O K N O O O K N O O O K N O O O K N O O O K N O O", "substrate_atoms": 60, "positions_from_the_learned_potential_A": [[-2.38, 1.38, 6.86], [-4.76, 2.75, 7.73], [-4.75, 0.01, 8.75], [-4.77, 2.75, 10.68], [-4.76, -0.0, 11.66], [-2.38, 1.37, 12.63], [-4.76, -0.0, 14.57], [-2.38, 1.37, 15.54], [-4.76, 2.75, 16.52], [-2.38, 1.37, 18.46], [-4.76, 2.75, 19.43], [-4.77, 0.02, 20.4], [-4.84, 2.83, 22.39], [-4.79, 0.06, 23.21], [-2.39, 1.32, 23.85], [-4.76, 5.5, 6.86], [-7.14, 6.88, 7.73], [-7.13, 4.13, 8.75], [-7.15, 6.87, 10.68], [-7.14, 4.12, 11.66], [-4.76, 5.5, 12.63], [-7.14, 4.12, 14.57], [-4.76, 5.5, 15.54], [-7.14, 6.87, 16.52], [-4.76, 5.5, 18.46], [-7.14, 6.87, 19.43], [-7.14, 4.15, 20.47], [-7.11, 6.87, 22.41], [-7.11, 4.18, 23.42], [-4.5, 5.76, 24.5], [-7.14, 1.38, 6.86], [-9.52, 2.75, 7.73], [-9.52, 0.01, 8.75], [-0.01, 2.75, 10.68], [0.0, 0.0, 11.66], [-7.14, 1.37, 12.63], [0.0, 0.0, 14.57], [-7.14, 1.37, 15.54], [-9.53, 2.75, 16.52], [-7.14, 1.37, 18.46], [-0.0, 2.75, 19.43], [-9.52, 8.24, 20.46], [-9.45, 2.75, 22.39], [-9.51, 8.2, 23.39], [-7.16, 1.39, 24.4], [-9.52, 5.5, 6.86], [-2.37, 6.88, 7.73], [-2.37, 4.13, 8.75], [-2.39, 6.87, 10.68], [-2.38, 4.12, 11.66], [-9.53, 5.5, 12.63], [-2.38, 4.12, 14.57], [0.0, 5.5, 15.54], [-2.38, 6.87, 16.52], [0.0, 5.5, 18.46], [-2.38, 6.87, 19.43], [-2.38, 4.1, 20.42], [-2.41, 6.8, 22.33], [-2.41, 4.07, 23.28], [-0.09, 5.37, 24.25], [-3.0, 7.33, 44.34], [-3.51, 1.69, 43.49], [-3.54, 6.67, 43.42], [-4.75, 6.35, 43.49], [-2.87, 6.37, 42.4], [-4.5, 3.61, 41.86], [-5.16, 7.11, 40.77], [-5.13, 3.57, 40.78], [-3.21, 0.84, 40.79], [-4.51, 3.56, 39.7], [-2.94, 6.43, 39.13], [-3.58, 1.57, 38.03], [-3.54, 6.3, 38.03], [-4.76, 6.09, 38.03], [-2.94, 6.43, 36.93], [-4.53, 3.68, 36.42], [-5.17, 7.07, 35.32], [-5.13, 3.55, 35.32], [-3.18, 0.59, 35.32], [-4.53, 3.68, 34.22], [-2.94, 6.43, 33.71], [-3.58, 1.57, 32.61], [-3.54, 6.3, 32.61], [-4.76, 6.09, 32.6], [-2.94, 6.43, 31.51], [-4.55, 3.58, 30.91], [-5.15, 7.09, 29.92], [-5.15, 3.58, 29.82], [-3.18, 0.9, 29.84], [-4.51, 3.65, 28.75], [-2.97, 6.53, 28.22], [-3.42, 1.77, 27.21], [-3.47, 6.54, 27.08], [-4.61, 6.06, 26.88], [-2.84, 7.06, 26.12], [-6.18, 1.83, 44.34], [-6.69, 4.44, 43.49], [-6.72, 1.17, 43.42], [-7.92, 0.85, 43.49], [-6.05, 0.87, 42.4], [-7.68, 6.36, 41.86], [-8.34, 1.61, 40.77], [-8.31, 6.32, 40.78], [-6.39, 3.59, 40.79], [-7.69, 6.31, 39.7], [-6.11, 0.93, 39.13], [-6.76, 4.32, 38.03], [-6.71, 0.8, 38.03], [-7.94, 0.59, 38.03], [-6.11, 0.93, 36.93], [-7.7, 6.43, 36.42], [-8.34, 1.57, 35.32], [-8.3, 6.3, 35.32], [-6.35, 3.34, 35.32], [-7.7, 6.43, 34.22], [-6.11, 0.93, 33.71], [-6.76, 4.32, 32.61], [-6.71, 0.8, 32.61], [-7.94, 0.59, 32.6], [-6.11, 0.93, 31.51], [-7.71, 6.3, 30.88], [-8.32, 1.62, 29.93], [-8.3, 6.34, 29.78], [-6.4, 3.57, 29.79], [-7.64, 6.42, 28.71], [-6.0, 0.83, 28.27], [-6.75, 4.42, 27.11], [-6.58, 1.19, 27.23], [-7.8, 0.95, 27.05], [-5.95, 1.82, 26.34], [-9.35, 4.58, 44.34], [-0.34, 7.19, 43.49], [-0.37, 3.92, 43.42], [-1.57, 3.6, 43.49], [-9.22, 3.62, 42.4], [-1.33, 0.86, 41.86], [-1.98, 4.36, 40.77], [-1.96, 0.82, 40.78], [-0.04, 6.34, 40.79], [-1.34, 0.81, 39.7], [-9.29, 3.68, 39.13], [-0.41, 7.07, 38.03], [-0.36, 3.55, 38.03], [-1.59, 3.34, 38.03], [-9.29, 3.68, 36.93], [-1.35, 0.93, 36.42], [-1.99, 4.32, 35.32], [-1.95, 0.8, 35.32], [-0.0, 6.09, 35.32], [-1.35, 0.93, 34.22], [-9.29, 3.68, 33.71], [-0.41, 7.07, 32.61], [-0.36, 3.55, 32.61], [-1.59, 3.34, 32.6], [-9.29, 3.68, 31.51], [-1.31, 0.79, 30.92], [-2.01, 4.41, 29.95], [-1.93, 0.87, 29.85], [-0.03, 6.35, 29.74], [-1.3, 0.96, 28.76], [-9.24, 3.62, 28.24], [-0.27, 7.39, 27.14], [-0.41, 4.05, 27.3], [-1.63, 3.8, 27.23], [-9.39, 4.78, 26.42]], "relaxed_positions_A": [[-2.38, 1.38, 6.86], [-4.76, 2.75, 7.73], [-4.75, 0.01, 8.75], [-4.77, 2.75, 10.68], [-4.76, 0.0, 11.66], [-2.38, 1.37, 12.63], [-4.76, 0.0, 14.57], [-2.38, 1.37, 15.54], [-4.76, 2.75, 16.52], [-2.38, 1.37, 18.46], [-4.76, 2.75, 19.43], [-4.77, 0.02, 20.4], [-4.83, 2.84, 22.36], [-4.77, 0.07, 23.28], [-2.36, 1.35, 23.8], [-4.76, 5.5, 6.86], [-7.14, 6.88, 7.73], [-7.13, 4.13, 8.75], [-7.15, 6.87, 10.68], [-7.14, 4.12, 11.66], [-4.76, 5.5, 12.63], [-7.14, 4.12, 14.57], [-4.76, 5.5, 15.54], [-7.14, 6.87, 16.52], [-4.76, 5.5, 18.46], [-7.14, 6.87, 19.43], [-7.13, 4.15, 20.44], [-7.1, 6.87, 22.4], [-7.09, 4.19, 23.48], [-4.51, 5.72, 24.46], [-7.14, 1.38, 6.86], [-9.52, 2.75, 7.73], [-9.52, 0.01, 8.75], [-0.01, 2.75, 10.68], [0.0, 0.0, 11.66], [-7.14, 1.37, 12.63], [0.0, 0.0, 14.57], [-7.14, 1.37, 15.54], [-9.53, 2.75, 16.52], [-7.14, 1.37, 18.46], [0.0, 2.75, 19.43], [-9.51, 8.23, 20.45], [-9.42, 2.76, 22.36], [-9.5, 8.2, 23.46], [-7.12, 1.4, 24.35], [-9.52, 5.5, 6.86], [-2.37, 6.88, 7.73], [-2.37, 4.13, 8.75], [-2.39, 6.87, 10.68], [-2.38, 4.12, 11.66], [-9.53, 5.5, 12.63], [-2.38, 4.12, 14.57], [0.0, 5.5, 15.54], [-2.38, 6.87, 16.52], [0.0, 5.5, 18.46], [-2.38, 6.87, 19.43], [-2.38, 4.1, 20.39], [-2.4, 6.81, 22.31], [-2.4, 4.08, 23.27], [-0.09, 5.37, 24.21], [-3.02, 7.34, 44.27], [-3.53, 1.7, 43.42], [-3.56, 6.68, 43.35], [-4.76, 6.36, 43.42], [-2.89, 6.38, 42.33], [-4.52, 3.62, 41.79], [-5.18, 7.12, 40.7], [-5.15, 3.58, 40.71], [-3.23, 0.86, 40.72], [-4.53, 3.57, 39.63], [-2.96, 6.45, 39.07], [-3.6, 1.58, 37.97], [-3.56, 6.32, 37.97], [-4.78, 6.11, 37.96], [-2.96, 6.44, 36.87], [-4.54, 3.7, 36.35], [-5.19, 7.08, 35.25], [-5.14, 3.57, 35.25], [-3.19, 0.61, 35.25], [-4.54, 3.7, 34.15], [-2.96, 6.45, 33.64], [-3.6, 1.58, 32.54], [-3.56, 6.32, 32.54], [-4.78, 6.11, 32.54], [-2.96, 6.44, 31.44], [-4.56, 3.6, 30.89], [-5.17, 7.04, 29.82], [-5.16, 3.57, 29.79], [-3.21, 0.89, 29.82], [-4.51, 3.58, 28.72], [-2.97, 6.51, 28.24], [-3.43, 1.7, 27.13], [-3.46, 6.47, 27.09], [-4.61, 5.99, 26.91], [-2.82, 6.92, 26.11], [-6.2, 1.84, 44.27], [-6.7, 4.45, 43.42], [-6.73, 1.18, 43.35], [-7.94, 0.86, 43.42], [-6.07, 0.88, 42.33], [-7.69, 6.37, 41.79], [-8.35, 1.62, 40.7], [-8.33, 6.33, 40.71], [-6.4, 3.61, 40.72], [-7.71, 6.32, 39.63], [-6.13, 0.95, 39.07], [-6.77, 4.33, 37.97], [-6.73, 0.82, 37.97], [-7.96, 0.61, 37.96], [-6.13, 0.95, 36.87], [-7.72, 6.45, 36.35], [-8.36, 1.58, 35.25], [-8.32, 6.32, 35.25], [-6.37, 3.36, 35.25], [-7.72, 6.44, 34.15], [-6.13, 0.95, 33.64], [-6.77, 4.33, 32.54], [-6.73, 0.82, 32.54], [-7.96, 0.61, 32.54], [-6.13, 0.95, 31.44], [-7.72, 6.31, 30.85], [-8.35, 1.62, 29.86], [-8.32, 6.35, 29.75], [-6.42, 3.58, 29.76], [-7.67, 6.4, 28.68], [-5.96, 0.82, 28.3], [-6.79, 4.4, 26.98], [-6.59, 1.2, 27.29], [-7.83, 1.01, 27.19], [-5.99, 1.81, 26.37], [-9.37, 4.59, 44.27], [-0.35, 7.2, 43.42], [-0.38, 3.93, 43.35], [-1.59, 3.61, 43.42], [-9.24, 3.63, 42.33], [-1.34, 0.87, 41.79], [-2.0, 4.37, 40.7], [-1.98, 0.83, 40.71], [-0.05, 6.36, 40.72], [-1.36, 0.82, 39.63], [-9.31, 3.7, 39.07], [-0.42, 7.08, 37.97], [-0.38, 3.57, 37.97], [-1.61, 3.36, 37.96], [-9.31, 3.7, 36.87], [-1.37, 0.95, 36.35], [-2.01, 4.33, 35.25], [-1.97, 0.82, 35.25], [-0.02, 6.11, 35.25], [-1.37, 0.95, 34.15], [-9.31, 3.7, 33.64], [-0.42, 7.08, 32.54], [-0.38, 3.57, 32.54], [-1.61, 3.36, 32.54], [-9.31, 3.7, 31.44], [-1.33, 0.81, 30.92], [-2.03, 4.41, 29.87], [-1.95, 0.86, 29.84], [-0.05, 6.38, 29.72], [-1.32, 0.93, 28.75], [-9.27, 3.62, 28.23], [-0.26, 7.45, 27.0], [-0.45, 4.07, 27.3], [-1.66, 3.8, 27.23], [-9.44, 4.83, 26.45]], "largest_force_eV_per_A": 0.022}, "notes_on_the_results": {"warnings": ["The joined cell has rearranged, moving an atom of O in KNO₃ by 1.2 Å, and another search could end elsewhere.", "The calculated cell of KNO₃ differs in shape from its measured one by over 5%, so the fit and the strains may not be the real crystal's.", "In the joined cell, through much of the slab of KNO₃, some distances between neighbours have changed by about 0.3 Å beyond any strain, so it may no longer have the structure that is named."]}, "run_times": ["structure search with the learned potential PET-MAD and D3 (165 atoms): 710 s on 16 vCPUs (AMD EPYC).", "r²SCAN+rVV10 potentials and edges of a bulk crystal in our DFT code, 2 runs (3 to 5 atoms): 4 s each on 16 vCPUs (AMD EPYC).", "HSE06 band edges of a bulk crystal in our DFT code, 2 runs (3 to 5 atoms): 5 to 14 s each on 16 vCPUs (AMD EPYC).", "r²SCAN+rVV10 relaxation of a slab in our DFT code, 3 runs (60 to 165 atoms): 22 to 337 s each on 16 vCPUs (AMD EPYC).", "r²SCAN+rVV10 single point of a slab in our DFT code, 3 runs (60 to 165 atoms): 28 to 400 s each on 16 vCPUs (AMD EPYC, Intel Xeon)."]}